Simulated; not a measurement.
{"formula": "Ta4CoZn", "space_group": "P4/mcc", "property": "optical response and colour of a metal", "method": {"name": "r²SCAN", "program": "dft", "known_error": "In our tests on 21 metals, its reflectance near 633 nm missed the measured one by 4 percentage points in the median, but by 19 to 28 in copper, TiN and AuAl₂, and in an earlier test by 38 in VN."}, "notes": ["The spectrum is that of independent particles, without local fields or spin–orbit coupling. The free electrons' damping isn't calculated, but taken as 0.1 eV. The transitions between bands are smeared by 0.1 eV, and their lifetimes, which would smooth peaks and dips, are left out.", "A reflectance is a flat surface's at normal incidence, and the colour is that of its mirror reflection in daylight. They and ε are means over polarisations. The film is free-standing and has that mean ε, and the sunlight is AM1.5G. The sphere is far smaller than the wavelength, and a value for a range is a mean over photon energy.", "The lowest plasmon is taken as the first energy at which ε₁ rises through zero with an ε₂ under 2, or under 5 if that zero is sharp. The strongest peak of energy loss can lie far higher. Over 8 eV ε₁ often grazes zero, so the plasmon can be many eV wide, and another zero could have counted. Its energy hasn't been tested against measurement.", "The remaining notes are on the crystal's structure and ground state.", "r²SCAN puts the magnetic metals Cr, Fe and Co too low in energy beside many of their compounds, so one that has been made can seem unstable, most of all where that element is among its competing phases."], "values": {"unscreened_plasma_energy_of_free_electrons_eV": 3.3, "least_unscreened_plasma_energy_over_polarisations_eV": 3.23, "polarisation_of_plasmon_and_onset": "none, as they are those of the mean ε", "lowest_plasmon_eV": 19.65, "interband_onset_eV": null, "reflectance_percent": {"450 nm": 51, "550 nm": 56, "633 nm": 58, "650 nm": 59}, "permittivity_at_633_nm": {"ε1": 0.25, "ε2": 27}, "interband_ε2": {"0.5 eV": 66, "0.75 eV": 46, "1 eV": 34, "1.25 eV": 33, "1.5 eV": 26, "2 eV": 25, "3 eV": 16, "5 eV": 13}, "colour_CIELAB": {"L*": 79, "a*": 0, "b*": 5, "C*": 5}, "sunlight_absorbed_by_an_opaque_piece_percent": 42, "daylight_through_a_10_nm_film_percent": 19, "width_of_hyperbolic_range_eV": 0.0, "absorption_of_a_small_sphere_in_water_um2_per_um3": {"400 to 700 nm": 13, "700 to 1350 nm": 4.4}, "mean_interband_ε2_from_800_to_2500_nm": 39}, "structure": {"cell": {"a": 6.211, "c": 4.977}, "sites": [["Ta", "8m", 0.1465, 0.3313, 0], ["Co", "2a", 0, 0, 0.25], ["Zn", "2c", 0.5, 0.5, 0.25]], "relaxed_in": "r²SCAN", "starting_structure": "a calculated one from the Alexandria database"}, "ground_state": {"method": "r²SCAN", "program": "dft", "energy_above_hull_meV_per_atom": 37, "magnetic_order": "none"}, "notes_on_the_results": {"notes": ["The free electrons' plasma energy is 3.30 eV (3.2 across c and 3.4 along c). The mean ε₁ first rises through zero at 0.97 eV, but with an ε₂ of 36 that is too damped to count as a plasmon. The lowest zero that is sharp, or has little loss, is the plasmon at 19.65 eV.", "The mean ε₂ of the transitions between bands is already over 1 at 0.3 eV, the lowest energy that is looked at, so no onset is given. A clear window, in which it stays under 1 just above the plasmon, is looked for only where the plasmon lies under 5 eV.", "At 633 nm, by axis, ε is 0.57 + 27i across c and −0.40 + 25i along c.", "The absorption of a small sphere of it in water has no strong, clear peak between 0.5 and 5 eV, but rises to 41 μm² per μm³ by 5 eV. The sphere's plasmon needs ε₁ near −3.5 and a small ε₂.", "From 2.00 eV to 2.85 eV, ε₁ is negative for one polarisation and positive for another, and that is the widest of several such stretches. But to count as hyperbolic it has to be larger in size than ε₂ in both, and no such range is 0.05 eV wide. Within that stretch it comes nearest at 2.33 eV, where ε is −2.6 + 20i across c and 3.0 + 23i along c."]}, "run_times": {"this_property": ["r²SCAN single point with independent-particle optics (12 atoms, 300 k-points, 150-point k-mesh for the optics, 190 bands, k·p interpolation between the k-points): 1.7 min on 4 vCPUs (AMD EPYC)."]}}